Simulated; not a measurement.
{"formula": "BaCa6O(PO4)4", "space_group": "R-3m", "property": "spin–orbit splittings at the band edges", "method": {"name": "r²SCAN with spin–orbit coupling", "program": "dft", "known_error": "In our tests on 11 semiconductors with no atom heavier than tellurium, r²SCAN's split-off energies were typically 5% under the measured ones (in Carrier and Wei, arXiv:cond-mat/0403409), while its gaps are usually too narrow, and its spin splittings have had only one test against measurement (Sakano et al., arXiv:1205.3005)."}, "notes": ["The bands, and so the gap, were made self-consistent with spin–orbit coupling, with no atom moved.", "The crystal has an inversion, which with time reversal keeps every level twofold, so no band's spins are split.", "The remaining notes are on the crystal's structure and ground state.", "A measured crystal that otherwise matches it is reported with a distortion to a lower symmetry, which the calculated one lacks.", "The gap in r²SCAN is typically 20 to 30% too narrow, by our tests."], "structure": {"cell": {"a": 7.094, "c": 25.054}, "sites": [["Ba", "3a", 0, 0, 0], ["Ca", "18h", 0.1553, 0.8447, 0.4361], ["P", "6c", 0, 0, 0.1334], ["P", "6c", 0, 0, 0.317], ["O", "3b", 0, 0, 0.5], ["O", "6c", 0, 0, 0.1951], ["O", "6c", 0, 0, 0.3792], ["O", "18h", 0.1174, 0.8826, 0.7048], ["O", "18h", 0.1187, 0.8813, 0.1146]], "relaxed_in": "r²SCAN", "starting_structure": "a measured one from the Crystallography Open Database"}, "values": {"r²SCAN_gap_without_the_coupling_eV": 4.99, "r²SCAN_gap_with_the_coupling_eV": 4.99, "valence_top_at": "Γ", "conduction_bottom_at": "Γ", "valence_spin_splitting_meV": 0, "valence_spin_splitting_coefficient_α_eV_Å": 0, "conduction_spin_splitting_meV": 0, "conduction_spin_splitting_coefficient_α_eV_Å": 0}, "ground_state": {"method": "r²SCAN", "program": "dft", "energy_above_hull_meV_per_atom": 0, "magnetic_order": "none"}, "notes_on_the_results": {"notes": ["Without the coupling, neither edge is a threefold level that lies clear of the other bands, so no split-off energy is given.", "The remaining notes are on the crystal's structure and ground state.", "The crystal's relaxation began in space group C2/m with 28 atoms in the primitive cell, and ended within 0.03 Å of the higher symmetry of space group R-3m."]}, "run_times": {"this_property": ["r²SCAN+SOC single point with band energies (28 atoms, 30 k-points, with a search for the band edges over many further k-points): 41 s on 16 vCPUs (AMD EPYC)."]}}